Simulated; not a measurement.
{"formula": "MnSnO3", "space_group": "R3c", "property": "surface energy and band edges", "of": {"face": "(1 1 -2 3)", "terminations": ["Sn, with O at 0.71 Å beneath it as cut", "Mn, with O at 0.54 Å beneath it as cut"]}, "method": {"name": "r²SCAN+U (U = 1.7 eV on Mn) on a slab, with HSE06 for the band edges that are marked so", "program": "dft", "known_error": "We haven't tested such a face's values against measurement."}, "notes": ["The slab was started in the crystal's magnetic order, and no other was tried at the face.", "The moments are sizes, for each element's outermost atoms, however deep those lie. Each is within a sphere whose radius is about 0.4 of its atom's shortest bond, so a change in that bond at the face changes the value by that alone.", "The cut breaks 9.9 Mn–O (2.11 to 2.35 Å) and 9.9 Sn–O (2.04 to 2.11 Å) bonds per nm², for the two new faces together.", "The slab's two sides differ, so its energy and stress are their means, and any pair of numbers is in the order of the terminations.", "With a U, the d or f electrons at a face may have several states, and no other was sought.", "The slab is bare and stoichiometric. A learned potential (PET-OMat) chose its cut and starting positions, from which r²SCAN+U relaxed it, with its middle held. A reconstruction may have been missed.", "The values leave out spin–orbit coupling.", "The remaining notes are on the crystal's structure and ground state.", "In our tests on oxides of divalent Mn or Ni, the gap in r²SCAN with a U was mostly too narrow, by up to 1.8 eV.", "r²SCAN+U can choose the wrong magnetic order, or give one to a crystal that really has none."], "caution": "The crystal's structure or ground state is in some doubt; see the notes after the results.", "values": {"mean_surface_energy_J_per_m2": 1.18, "ionisation_energy_eV": null, "electron_affinity_eV": null, "mean_tensile_surface_stress_averaged_over_directions_N_per_m": 2.1, "outer_atoms_move_out_from_slab_middle_A": [{"Sn": 0.04}, {"Mn": -0.37}], "moment_within_spheres_of_topmost_atoms_μB": [{"Mn": 3.27}, {"Mn": 3.9}], "their_moment_within_spheres_in_the_crystal_μB": [{"Mn": 4.18}, {"Mn": 4.18}]}, "structure": {"cell": {"a": 5.393, "c": 14.071}, "sites": [["Mn", "6a", 0, 0, 0], ["Sn", "6a", 0, 0, 0.2186], ["O", "18b", 0.0497, 0.3544, 0.2885]], "relaxed_in": "r²SCAN+U (U = 1.7 eV on Mn)", "starting_structure": "a calculated one from the Materials Cloud three-dimensional crystals database, as copied in the data set Massive Atomic Diversity", "slab": {"atoms": 80, "thickness_A": 18.7, "surface_cell": {"a": 5.63, "b": 9.34, "gamma": 73.9}}}, "ground_state": {"method": "r²SCAN+U", "program": "dft", "energy_above_hull_meV_per_atom": 14, "magnetic_order": "antiferromagnetic"}, "notes_on_the_results": {"notes": ["Once relaxed, the slab seems to have an electric field inside, which tilts its levels from one face to the other. So its levels are unreliable, and aren't given as values.", "The remaining notes are on the crystal's structure and ground state.", "Another structure of this formula, a measured one (COD 1004021) in space group R-3, lies 12 meV per atom below the crystal."]}, "run_times": {"this_property": ["The learned potential PET-OMat, first guess at the structure, which DFT may not use (10 atoms): 12 s on 4 vCPUs (AMD EPYC).", "The learned potential PET-OMat, screening and relaxations of candidate slabs, 4 runs (at most 96 atoms): from 69 s (1 face) to 3.9 min (13 faces) on 16 vCPUs, summing to 8.5 min.", "r²SCAN+U single point, 28 runs (spin-polarised): from 19 s (20 atoms, 72 k-points) to 21 min (100 atoms, 60 k-points, cell with vacuum) on 16 vCPUs (AMD EPYC), summing to 1.7 h.", "r²SCAN+U single point, 6 runs (10 atoms, spin-polarised): from 25 s (96 k-points) to 62 s (288 k-points) on 4 vCPUs, summing to 3.8 min.", "r²SCAN+U relaxation in a fixed cell, 11 runs (spin-polarised, cell with vacuum): from 30 s (50 atoms, 6 k-points, 7 steps) to 14 min (100 atoms, 28 k-points, 7 steps) on 16 vCPUs (AMD EPYC), summing to 37 min.", "r²SCAN+U single point with band energies, 2 runs (spin-polarised, cell with vacuum): 4.3 min (80 atoms, 15 k-points, bands at 22 k-points) and 8.9 min (50 atoms, 121 k-points, bands at 38 k-points) on 16 vCPUs (AMD EPYC).", "r²SCAN+U single point with band energies (10 atoms, 4×4×4 k-mesh, bands at 1 k-point, spin-polarised): 11 s on 4 vCPUs (Intel Xeon).", "HSE06 single point with band energies (10 atoms, 4×4×4 k-mesh, bands at 1 k-point, spin-polarised): 26 s on 16 vCPUs (AMD EPYC).", "HSE06 single point, 4 runs (spin-polarised, cell with vacuum): from 2.6 min (30 atoms, 16 k-points) to 13 min (60 atoms, 12 k-points) on 16 vCPUs (AMD EPYC), summing to 22 min.", "Together these used 49 vCPU-hours.", "These runs were for 5 cuts of its faces together."]}}